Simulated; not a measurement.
{"formula": "K2O", "space_group": "Fm-3m", "property": "relaxed structure and ground state", "method": {"name": "B3LYP", "program": "dft", "in_general": "The crystal is relaxed with density functional theory in a plane-wave PAW code, using B3LYP, a hybrid functional that was fitted to molecules, with a fifth of exact exchange, with spin. DFT starts from a learned potential's guess (PET-MAD or PET-OMat) where that lies near the starting structure, and from the starting structure too where the guess goes far. A few collinear magnetic orders are tried wherever a moment survives, and the relaxation keeps the starting symmetry unless such an order lowers it. All this is at 0 K, for perfectly ordered crystals, without zero-point energy, spin–orbit coupling, a Hubbard U or long-range dispersion forces. Here r²SCAN relaxes each crystal first and searches its magnetic orders. B3LYP then relaxes it again on a coarser k-mesh, and its energy is corrected to the usual mesh by the change that r²SCAN shows between the two. In HSE06, where we tested it, that leaves an error of about 2 meV per atom in an insulator, and up to 20 in a metal. Where both functionals give a crystal no moments and a gap of over 0.15 eV, and r²SCAN shows that the coarser mesh displaces its structure, that is corrected in the same way."}, "values": {"volume_Å3_per_atom": 22.39, "density_g_per_cm3": 2.33, "formation_energy_eV_per_atom": -1.156, "band_gap_eV": 3.38, "least_direct_gap_eV": 3.83, "magnetic_order": "none"}, "structure": {"cell": {"a": 6.453}, "sites": [["K", "8c", 0.25, 0.25, 0.25], ["O", "4a", 0, 0, 0]], "relaxed_in": "B3LYP", "starting_structure": "a measured one from the Crystallography Open Database", "before_relaxation": {"space_group": "Fm-3m", "cell": {"a": 6.436}, "sites": [["K", "8c", 0.25, 0.25, 0.25], ["O", "4a", 0, 0, 0]]}}, "measured": ["Measured at an unlisted temperature: a = 6.436 Å (Zintl et al., Zeitschrift für Elektrochemie und angewandte physikalische Chemie 40, 588, 1934; COD 1010878). Cells that old were often given in kX units, and so may be 0.2% too short. The relaxed volume is 0.8% larger."], "notes_on_the_results": {"notes": ["Relaxed K₂O: space group Fm-3m, 3 atoms in the primitive cell, 22.39 Å³ per atom, 2.33 g/cm³", "Neighbours: K has 4 O at 2.79 Å [KO₄ tetrahedron]. O has 8 K at 2.79 Å [OK₈ cube]. The shortest K–K distance is 3.23 Å.", "Formation energy: −1.156 eV per atom, from bcc K (space group Im-3m) and O₂ molecules.", "Magnetism: no moments.", "r²SCAN had relaxed the crystal to 21.47 Å³ per atom.", "Band gap (B3LYP): 3.38 eV, indirect, from X to Γ. The least direct gap is 3.83 eV, at Γ. On this structure r²SCAN's gap is 2.11 eV, and its least direct gap is 2.57 eV."]}, "run_times": {"this_calculation": ["r²SCAN single point, 4 runs (3 atoms): from 4 s (5×5×5 k-mesh, spin-polarised) to 6 s (8×8×8 k-mesh) on 4 vCPUs (AMD EPYC), summing to 19 s.", "r²SCAN relaxation (3 atoms, 5×5×5 k-mesh, 2 steps): 5 s on 4 vCPUs (AMD EPYC).", "B3LYP relaxation (3 atoms, 5×5×5 k-mesh, 4 steps): 13 s on 16 vCPUs (Intel Xeon).", "r²SCAN single point with band energies, 3 runs (3 atoms, 5×5×5 k-mesh): from 4 s (bands at 12 k-points) to 6 s (bands at 47 k-points) on 4 vCPUs (AMD EPYC), summing to 14 s.", "B3LYP single point with band energies (3 atoms, 5×5×5 k-mesh, bands at 1 k-point): 5 s on 16 vCPUs (AMD EPYC).", "Together these used 7.3 vCPU-minutes."]}}